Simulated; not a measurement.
{"formula": "Ca5N2Se2", "space_group": "C2/m", "property": "phonon spectrum", "method": {"name": "harmonic phonons by finite displacements in r²SCAN", "program": "The DFT code for the forces and phonopy 4.13 for the interpolation, with our own scripts for the force constants and sums", "known_error": "In our tests of r²SCAN on insulators without moments, the highest optical frequency at Γ, without any longitudinal shift, was typically 1.3% from the measured one (91 crystals) and the entropy at 298 K 1.2% (62), with nine in ten within about 6 and 4%, but one soft polar mode was 30% too low."}, "notes": ["The force constants are from frozen waves at 6 distinct wavevectors, on a superlattice that is at least 9 Å across.", "The LO–TO splitting is from Born charges and ε∞ found by perturbation theory with r²SCAN.", "The optical frequencies at Γ are without the shift of the longitudinal modes.", "On a superlattice under 10 Å across the displacements may be off by 5% or more, since it has few of the long waves on which they rest.", "The sums over the modes are given whether or not the crystal survives to each temperature, and leave out anharmonicity and thermal expansion.", "An instability between the calculated wavevectors could be missed, as could a weak one to a uniform strain.", "The Debye temperature is that of a Debye spectrum with the same mean frequency, and can lie far from the usual one, which rests on the sound waves.", "The dispersion's lines are in the reciprocal axes of the conventional cell, and run from Γ up to the wave that doubles the primitive cell. A point with * is interpolated, which is least sure for the lowest branches, and can make a real mode imaginary. At ζ = 0 the longitudinal modes have their shift for that direction. On a superlattice under 10 Å across, a low mode with * can be off by half or more, as one was in our test of HfVGe.", "Wavevectors q are in the reciprocal axes of the conventional cell.", "The remaining notes are on the crystal's structure and ground state.", "The gap in r²SCAN is typically 20 to 30% too narrow, by our tests."], "values": {"has_imaginary_modes": false, "highest_frequency_cm-1": 494, "optical_frequencies_at_gamma_cm-1": [78, 105, 109, 130, 142, 154, 166, 168, 182, 185, 186, 189, 197, 207, 230, 248, 251, 288, 295, 332, 334, 336, 397, 413], "highest_longitudinal_frequency_at_gamma_cm-1": 489, "frequencies_at_zone_boundary_cm-1": {"q = (1, 0, 1/2)": [42, 76, 84, 94, 102, 112, 123, 127, 134, 152, 173, 188, 190, 194, 199, 205, 221, 222, 226, 255, 282, 316, 327, 344, 350, 443, 444], "q = (1/2, 1/2, 0)": [58, 91, 100, 113, 119, 124, 131, 139, 142, 151, 156, 158, 190, 190, 204, 214, 220, 247, 251, 265, 277, 289, 318, 386, 399, 420, 450], "q = (1/2, 1/2, 1/2)": [59, 69, 97, 100, 120, 130, 134, 137, 149, 150, 157, 170, 185, 187, 201, 218, 223, 242, 264, 265, 277, 292, 318, 393, 400, 426, 429], "q = (0, 0, 1/2)": [60, 79, 93, 97, 98, 115, 140, 146, 148, 153, 155, 160, 182, 196, 200, 208, 209, 236, 252, 258, 272, 291, 329, 330, 336, 419, 494], "q = (1, 0, 0)": [70, 81, 84, 92, 96, 123, 141, 147, 148, 154, 166, 170, 177, 183, 188, 202, 207, 208, 241, 264, 277, 327, 341, 356, 382, 405, 416]}, "dispersion_cm-1": {"(ζ, 0, 0)": {"ζ = 0": [0, 0, 0, 81, 105, 109, 131, 142, 154, 166, 176, 182, 185, 189, 189, 207, 209, 230, 248, 285, 288, 332, 334, 336, 370, 413, 425], "ζ = 1/2*": [44, 55, 68, 84, 101, 109, 137, 146, 152, 159, 161, 175, 183, 189, 200, 204, 207, 213, 258, 263, 284, 329, 340, 341, 379, 412, 418], "ζ = 1": [70, 81, 84, 92, 96, 123, 141, 147, 148, 154, 166, 170, 177, 183, 188, 202, 207, 208, 241, 264, 277, 327, 341, 356, 382, 405, 416]}, "(0, ζ, 0)": {"ζ = 0": [0, 0, 0, 78, 105, 109, 130, 142, 165, 166, 168, 182, 185, 186, 189, 197, 207, 236, 248, 251, 288, 295, 332, 334, 397, 413, 452], "ζ = 1/2*": [56, 95, 100, 112, 123, 126, 132, 135, 137, 149, 154, 171, 186, 194, 196, 211, 229, 235, 254, 265, 281, 290, 318, 385, 402, 419, 449], "ζ = 1": [70, 81, 84, 92, 96, 123, 141, 147, 148, 154, 166, 170, 177, 183, 188, 202, 207, 208, 241, 264, 277, 327, 341, 356, 382, 405, 416]}, "(0, 0, ζ)": {"ζ = 0": [0, 0, 0, 102, 105, 109, 135, 142, 154, 166, 182, 183, 185, 186, 189, 207, 212, 230, 248, 269, 288, 296, 332, 334, 336, 413, 486], "ζ = 1/4*": [41, 47, 62, 102, 105, 114, 125, 146, 154, 162, 170, 170, 179, 194, 197, 206, 219, 221, 254, 267, 280, 290, 332, 332, 336, 415, 490], "ζ = 1/2": [60, 79, 93, 97, 98, 115, 140, 146, 148, 153, 155, 160, 182, 196, 200, 208, 209, 236, 252, 258, 272, 291, 329, 330, 336, 419, 494]}}, "density_of_states": {"bin_width_cm-1": 25, "percent_of_modes": [0, 2, 4, 7, 10, 11, 9, 12, 9, 5, 7, 5, 4, 2, 2, 4, 5, 3, 1, 0]}, "mean_frequency_cm-1": 211, "mean_frequency_by_element_cm-1": {"Ca": 190, "N": 343, "Se": 133}, "debye_temperature_of_the_mean_frequency_K": 406, "widest_gap_cm-1": 0, "zero_point_energy_meV_per_atom": 39.3, "vibrational_free_energy_meV_per_atom": {"50 K": 39, "100 K": 36, "200 K": 21, "298 K": -5, "600 K": -124, "1000 K": -341}, "vibrational_entropy_J_per_K_mol_atoms": {"50 K": 2.5, "100 K": 8.8, "200 K": 20.5, "298 K": 29.1, "600 K": 45.6, "1000 K": 58.1}, "isochoric_heat_capacity_J_per_K_mol_atoms": {"50 K": 5.3, "100 K": 13.2, "200 K": 20.2, "298 K": 22.5, "600 K": 24.3, "1000 K": 24.7}, "isochoric_specific_heat_at_298_K_J_per_g_K": 0.525, "mean_on_site_force_constant_N_per_m": {"Ca": 100, "N": 104, "Se": 94}, "rms_displacement_along_one_axis_at_298_K_Å": {"Ca": 0.107, "N": 0.099, "Se": 0.097}, "rms_displacement_along_one_axis_at_0_K_Å": {"Ca": 0.053, "N": 0.064, "Se": 0.044}, "rms_displacement_by_axis_at_298_K_Å": {"Ca": {"a": 0.1, "b": 0.099, "c": 0.111}, "N": {"a": 0.105, "b": 0.09, "c": 0.103}, "Se": {"a": 0.091, "b": 0.09, "c": 0.112}}}, "structure": {"cell": {"a": 13.306, "b": 4.734, "c": 7.576, "beta": 124.6}, "sites": [["Ca", "2a", 0, 0, 0], ["Ca", "4i", 0.1165, 0, 0.7258], ["Ca", "4i", 0.3483, 0, 0.6105], ["N", "4i", 0.115, 0, 0.4176], ["Se", "4i", 0.3763, 0, 0.0384]], "relaxed_in": "r²SCAN", "starting_structure": "a calculated one from the Alexandria database"}, "ground_state": {"method": "r²SCAN", "program": "dft", "energy_above_hull_meV_per_atom": 102, "magnetic_order": "none"}, "notes_on_the_results": {"notes": ["The zone's boundary is listed only where a wave doubles the cell. The softest mode there has 74% of its kinetic energy on Ca and 22% on Se. Ca moves furthest.", "The spectrum has no gap wider than 6 cm⁻¹."]}, "run_times": {"this_property": ["r²SCAN single point, 21 runs (9 atoms, 128 k-points): 23 to 35 s each on 4 vCPUs (Intel Xeon), summing to 9.9 min.", "r²SCAN single point, 60 runs (18 atoms, 64 k-points): 7 to 31 s each on 16 vCPUs, summing to 14 min.", "r²SCAN DFPT permittivity and Born charges with their ground state (9 atoms, 72 k-points, further k-points of its own for the field's response): 33 s on 16 vCPUs (Intel Xeon).", "phonopy, phonon spectrum and thermal properties from given force constants (9 atoms): 3 s on 4 vCPUs (Intel Xeon).", "phonopy, phonon density of states from given force constants (9 atoms): 3 s on 4 vCPUs (Intel Xeon).", "phonopy, phonon dispersion from given force constants (9 atoms): 1 s on 4 vCPUs (Intel Xeon).", "Together these used 4.7 vCPU-hours."]}}